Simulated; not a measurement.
{"formula": "Ti5TaRh4", "space_group": "P4/mmm", "property": "relaxed structure and formation energy", "method": {"name": "r²SCAN", "program": "dft", "known_error": "On alloys and other crystals with few anions or none in our tests, it missed measured formation enthalpies by 0.05 eV per atom and volumes by 1.5% on average. Its competing phases and elements may have used any of our builds. Put on one zero, their energies agreed within 0.13 meV per atom in nine of ten, but about one magnetic run in fifty ended in another state."}, "notes": ["A learned potential took the relaxation's first steps, and DFT finished it. No distortion of lower symmetry was looked for, except any that an order of spins or orbitals brings, so the crystal may be unstable against one.", "The values with spin–orbit coupling rest on a further run, with no atom moved. All the others leave it out.", "The hull is built from a list of measured and predicted phases of these elements, in the same method. Most of those were relaxed by a learned potential and then loosely by DFT, which in a few left the potential's cell as it was.", "In our tests the cohesive energies of 22 transition metals missed by 0.4 eV per atom on average, and a compound carries its elements' errors in proportion.", "The states at the Fermi level are averaged over about 0.1 eV.", "A label such as Ti1 counts that element's sites, in the structure's order.", "The formation energy is relative to ω-Ti (lower in r²SCAN than its usual form), bcc Ta and fcc Rh.", "Our list of phases has no other structure of this formula, so none was compared."], "caution": "Some of these results are doubtful; see the notes after them.", "values": {"formation_energy_eV_per_atom": -0.655, "energy_above_hull_meV_per_atom": 40, "cohesive_energy_eV_per_atom": 5.97, "band_gap_eV": 0.0, "states_at_fermi_level_per_eV_per_atom": 0.92, "unenhanced_sommerfeld_coefficient_mJ_per_K2_per_mol_of_atoms": 2.16, "density_g_per_cm3": 9.06, "volume_Å3_per_atom": 15.24, "magnetic_order": "none", "formation_energy_with_spin_orbit_eV_per_atom": -0.656, "band_gap_with_spin_orbit_eV": 0.0, "states_at_fermi_level_with_spin_orbit_per_eV_per_atom": 0.92, "dimensions_of_bonding": 3, "is_polar": false, "nearest_neighbours_Å": {"Ti–Rh": 2.66, "Ti–Ta": 2.8}, "neighbours": {"Ti1": "8 Rh at 2.68 Å and 6 Ti (2 at 3.01 and 4 at 3.13 Å)", "Ti2": "8 Rh (4 at 2.66 and 4 at 2.67 Å) and 6 Ti (1 at 3.01, 1 at 3.06 and 4 at 3.13 Å)", "Ti3": "4 Rh at 2.72 Å, 4 Ta at 2.80 Å and 6 Ti (1 at 3.06, 4 at 3.13 and 1 at 3.43 Å)", "Ta": "8 Ti at 2.80 Å, 4 Ta at 3.13 Å and 2 Rh at 3.31 Å", "Rh1": "8 Ti (4 at 2.67 and 4 at 2.68 Å) and 6 Rh (1 at 2.98, 1 at 3.01 and 4 at 3.13 Å)", "Rh2": "8 Ti (4 at 2.66 and 4 at 2.72 Å), 5 Rh (1 at 2.98 and 4 at 3.13 Å) and 1 Ta at 3.31 Å"}, "lowest_mixture_of_other_formulas": [{"formula": "TiRh", "space_group": "Cmcm", "share_of_atoms": 0.467, "formation_energy_eV_per_atom": -0.814, "structure_is_by_analogy": true}, {"formula": "Ti2Rh", "space_group": "I4/mmm", "share_of_atoms": 0.4, "formation_energy_eV_per_atom": -0.667, "structure_is_from": "the Materials Project"}, {"formula": "Ta3Rh", "space_group": "Pm-3n", "share_of_atoms": 0.133, "formation_energy_eV_per_atom": -0.364, "structure_is_by_analogy": true}], "energy_above_that_mixture_meV_per_atom": 40}, "structure": {"cell": {"a": 3.128, "c": 15.575}, "sites": [["Ti", "1a", 0, 0, 0], ["Ti", "2g", 0, 0, 0.1931], ["Ti", "2g", 0, 0, 0.3898], ["Ta", "1d", 0.5, 0.5, 0.5], ["Rh", "2h", 0.5, 0.5, 0.0967], ["Rh", "2h", 0.5, 0.5, 0.2878]], "relaxed_in": "r²SCAN", "before_relaxation": {"source": "a calculated one from the Alexandria database", "space_group": "P4/mmm", "cell": {"a": 3.151, "c": 15.582}, "sites": [["Ti", "1a", 0, 0, 0], ["Ti", "2g", 0, 0, 0.1943], ["Ti", "2g", 0, 0, 0.3914], ["Ta", "1d", 0.5, 0.5, 0.5], ["Rh", "2h", 0.5, 0.5, 0.0973], ["Rh", "2h", 0.5, 0.5, 0.289]]}}, "notes_on_the_results": {"notes": ["In a separate calculation of its elastic constants at 0 K, a strain lowered the structure's energy, so it came out mechanically unstable. These values are for it undistorted.", "No lower state came from starting with parallel or opposed spins. The first, coarse run had moments, which died in the relaxation."]}, "run_times": {"relaxation_and_ground_state": ["The learned potential PET-MAD, first guess at the structure, which DFT may not use (10 atoms): 13 s on 4 vCPUs (AMD EPYC).", "r²SCAN single point, 15 runs (10 atoms): from 11 s (256 k-points, light settings) to 34 s (256 k-points, spin-polarised, light settings) on 4 vCPUs (AMD EPYC), summing to 4.8 min.", "r²SCAN single point, 4 runs (20 atoms, 128 k-points, spin-polarised, light settings): 13 to 20 s each on 16 vCPUs (AMD EPYC), summing to 61 s.", "r²SCAN relaxation, 3 runs (10 atoms): from 13 s (576 k-points, 4 steps) to 20 s (288 k-points, spin-polarised, 6 steps) on 16 vCPUs (AMD EPYC), summing to 50 s.", "r²SCAN single point with band energies (10 atoms, 324 k-points, bands at 162 k-points): 9 s on 16 vCPUs (AMD EPYC).", "r²SCAN single point with density of states (10 atoms, 162 k-points, 1,296-point k-mesh for the density of states): 25 s on 4 vCPUs (AMD EPYC).", "r²SCAN+SOC single point with density of states (10 atoms, 162 k-points, 1,296-point k-mesh for the density of states): 23 s on 16 vCPUs (AMD EPYC).", "Together these used 60 vCPU-minutes."]}}